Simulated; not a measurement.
{"formula": "Sr3V2O8", "space_group": "R-3m", "property": "relaxed structure and formation energy", "method": {"name": "r²SCAN", "program": "dft", "known_error": "On oxides and halides in our tests, it missed measured formation enthalpies by 0.07 eV per atom and volumes by 1% on average. Its competing phases and elements may have used any of our builds. Put on one zero, their energies agreed within 0.13 meV per atom in nine of ten, but about one magnetic run in fifty ended in another state."}, "notes": ["The hull is built from a list of measured and predicted phases of these elements, in the same method. Most of those were relaxed by a learned potential and then loosely by DFT, which in a few left the potential's cell as it was.", "In our tests the cohesive energies of 22 transition metals missed by 0.4 eV per atom on average, and a compound carries its elements' errors in proportion.", "A label such as Sr1 counts that element's sites, in the structure's order.", "The formation energy is relative to fcc Sr (ferromagnetic in r²SCAN, unlike the real metal; the moments lower that metal by about 8 meV per Sr atom), bcc V and O₂ molecules.", "In our tests on thirteen oxides of pentavalent V, the gap in r²SCAN was from 13% narrower than the measured one to 30% wider, and more often wider."], "values": {"formation_energy_eV_per_atom": -3.125, "energy_above_hull_meV_per_atom": 0, "cohesive_energy_eV_per_atom": 6.01, "band_gap_eV": 4.1, "gap_is_direct": false, "least_direct_gap_eV": 4.25, "density_g_per_cm3": 4.48, "volume_Å3_per_atom": 14.06, "magnetic_order": "none", "dimensions_of_bonding": 3, "is_polar": false, "nearest_neighbours_Å": {"V–O": 1.69, "Sr–O": 2.41}, "neighbours": {"Sr1": "12 O (6 at 2.61 and 6 at 3.25 Å) [distorted SrO₁₂ icosahedron]", "Sr2": "10 O (1 at 2.41, 3 at 2.60 and 6 at 2.87 Å)", "V": "4 O (1 at 1.69 and 3 at 1.71 Å) [VO₄ tetrahedron]", "O1": "1 V at 1.69 Å and 4 Sr (1 at 2.41 and 3 at 3.25 Å)", "O2": "1 V at 1.71 Å and 4 Sr (1 at 2.60, 1 at 2.61 and 2 at 2.87 Å)"}, "shortest_distances_of_other_pairs_Å": {"Sr–V": 3.45, "Sr–Sr": 3.54, "V–V": 3.78}, "lowest_mixture_of_other_formulas": [{"formula": "Sr5V3O13", "space_group": "P6_3", "share_of_atoms": 0.646, "formation_energy_eV_per_atom": -3.034, "structure_is_from": "the Materials Project"}, {"formula": "Sr3V2O7", "space_group": "I4/mmm", "share_of_atoms": 0.185, "formation_energy_eV_per_atom": -3.045, "structure_is_from": "the Materials Project"}, {"formula": "Sr2V2O7", "space_group": "P-1", "share_of_atoms": 0.169, "formation_energy_eV_per_atom": -3.033, "structure_is_from": "the Materials Project"}], "energy_above_that_mixture_meV_per_atom": -90}, "measured": ["Measured at an unlisted temperature: a = 5.621 Å and c = 20.100 Å (Azdouz et al., Journal of Alloys and Compounds 498, 42, 2010; COD 9017488). The relaxed volume is 0.3% smaller. In the measured cell, the relaxed fractional coordinates put every atom within 0.07 Å of its measured place. One V atom's 4 nearest O in the measured crystal lie at a mean of 1.65 Å, and in the relaxed one the same atoms lie at a mean of 1.71 Å. Either the calculation or the measurement may be at fault, since published coordinates are often much less sure than the cell.", "Measured: band gap 3.45 eV (powder, 295 K, UV-visible diffuse reflectance).", "Measured: band gap 3.75 eV (powder, UV-vis diffuse reflectance).", "Measured: optical gap 3.75 eV (powder, diffuse reflectance edge).", "Measured: volume 14.10 Å³/atom (diffraction)."], "structure": {"cell": {"a": 5.609, "c": 20.119}, "sites": [["Sr", "3a", 0, 0, 0], ["Sr", "6c", 0, 0, 0.202], ["V", "6c", 0, 0, 0.4061], ["O", "6c", 0, 0, 0.3219], ["O", "18h", 0.1659, 0.8341, 0.5652]], "relaxed_in": "r²SCAN", "before_relaxation": {"source": "a calculated one from the Open Quantum Materials Database", "space_group": "C2", "cell": {"a": 9.518, "b": 5.771, "c": 7.438, "beta": 116.19}, "sites": [["Sr", "2a", 0, 0, 0], ["Sr", "4c", 0.2038, 0.9619, 0.6051], ["V", "4c", 0.0936, 0.4701, 0.7818], ["O", "4c", 0.014, 0.2183, 0.3146], ["O", "4c", 0.0325, 0.708, 0.2863], ["O", "4c", 0.1923, 0.4317, 0.0359], ["O", "4c", 0.2286, 0.5067, 0.6879]]}}, "notes_on_the_results": {"notes": ["DFT reaches this structure both by itself and after a learned potential has taken the relaxation's first steps. No distortion of lower symmetry was looked for, except any that an order of spins or orbitals brings, so the crystal may be unstable against one.", "The crystal's relaxation began in space group C2 with 13 atoms in the primitive cell, and ended within 0.03 Å of the higher symmetry of space group R-3m.", "Through its 12 O, Sr1 shares faces with 8 Sr, and edges with 6 Sr and 6 V. Through its 10 O, Sr2 shares faces with 7 Sr, edges with 3 V, and corners with 6 Sr and 4 V. Through its 4 O, V shares edges with 6 Sr, and corners with 4 Sr.", "Learned potentials relaxed some other structures of this formula and put them higher, and DFT didn't calculate them. The nearest is in space group Cmce, and is estimated to lie about 125 meV per atom higher.", "The relaxed crystal is itself among the listed phases, one from the Materials Project, and the Materials Project or the COD lists a sample in its space group.", "No moments survive from a start with parallel spins.", "The band gap is indirect, from the zone-boundary point k = (0, 0, 1.5) to the zone-boundary point k = (0.5, 0, 0.5). The least direct gap lies at a point near k = (0.37, 0, 1.12). Here k is in the reciprocal axes of the conventional cell."]}, "run_times": {"relaxation_and_ground_state": ["The learned potential PET-OMat, first guess at the structure, which DFT may not use (13 atoms): 8 s on 4 vCPUs (Intel Xeon).", "r²SCAN single point, 2 runs (13 atoms, 48 k-points, spin-polarised): 14 to 15 s each on 4 vCPUs (AMD EPYC).", "r²SCAN relaxation, 2 runs (13 atoms): 14 s (36 k-points, 5 steps) and 31 s (48 k-points, 10 steps) on 4 vCPUs (AMD EPYC).", "r²SCAN relaxation (13 atoms, 240 k-points, 2 steps): 11 s on 16 vCPUs (AMD EPYC).", "r²SCAN single point with band energies, 2 runs (13 atoms, 48 k-points): 9 s (bands at 87 k-points) and 12 s (bands at 106 k-points) on 16 vCPUs (AMD EPYC).", "r²SCAN single point with band energies (13 atoms, 48 k-points, bands at 45 k-points): 17 s on 4 vCPUs (AMD EPYC).", "Together these used 15 vCPU-minutes."]}}